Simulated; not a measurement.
{"material": "amorphous Sb₄₈Te₃₅Se₁₇", "nominal_atomic_percent": {"Sb": 48.0, "Se": 17.0, "Te": 35.0}, "how_its_cells_were_made": "A learned potential (a NEP) cooled 6 melts of about 100 atoms (starting temperature 1200 K) at 0.7 to 2.1 K/ps, under 0.3 GPa, and another, PET-MAD, annealed them. VASP, in r²SCAN+rVV10 without spin, then relaxed each glass's atoms and volume at 0 K. The melts were cooled under a load, which was chosen to bring six trial glasses near their measured densities. So fast a quench leaves more disorder than a real glass has, and the composition may really crystallise or unmix.", "remarks": ["Some of these results are doubtful; see the notes after them."], "cell": "Number 5 of 5. One cell's values scatter about the glass's.", "atoms_in_the_cell": {"Sb": 48, "Se": 17, "Te": 35}, "structure": {"method": "A learned potential's quench, last relaxed in r²SCAN+rVV10 by our DFT code.", "cubic_cell_side_angstrom": 15.111, "positions_angstrom": {"Sb": [[14.58, 9.26, 10.49], [7.72, 3.28, 3.79], [5.68, 4.89, 9.11], [3.09, 5.22, 12.22], [7.79, 8.26, 11.19], [13.43, 2.39, 8.14], [14.81, 9.73, 13.33], [2.72, 14.36, 2.36], [9.8, 12.13, 14.5], [11.94, 0.19, 3.62], [14.37, 3.9, 13.79], [2.98, 10.12, 0.87], [7.31, 7.46, 3.28], [6.96, 2.17, 14.99], [14.89, 1.29, 4.39], [4.02, 2.41, 5.37], [9.98, 5.09, 10.42], [13.49, 5.3, 2.62], [6.27, 11.28, 1.22], [11.43, 8.8, 7.65], [12.69, 6.16, 10.64], [3.79, 9.52, 8.92], [9.87, 12.62, 9.96], [4.27, 10.21, 5.13], [14.8, 3.67, 5.97], [13.01, 13.47, 7.55], [13.03, 7.53, 13.91], [0.52, 10.29, 4.16], [1.0, 1.55, 11.09], [11.71, 11.42, 2.7], [14.09, 9.81, 7.11], [0.53, 14.03, 13.61], [5.64, 13.63, 8.22], [6.91, 14.72, 11.9], [8.14, 1.66, 6.19], [9.67, 1.09, 0.33], [10.27, 2.36, 11.45], [4.01, 11.16, 12.44], [15.11, 7.17, 6.72], [13.53, 12.25, 12.73], [1.18, 2.35, 2.13], [5.67, 7.27, 14.89], [13.58, 2.81, 1.2], [7.7, 10.08, 7.0], [4.34, 4.77, 2.33], [8.07, 13.62, 1.21], [10.91, 6.1, 1.55], [3.56, 5.64, 7.15]], "Se": [[5.81, 15.06, 14.34], [2.99, 12.34, 14.52], [9.36, 3.41, 7.49], [4.1, 7.39, 1.94], [7.22, 5.67, 1.41], [4.91, 4.93, 14.07], [5.71, 1.83, 7.3], [5.4, 4.83, 4.79], [1.93, 4.5, 3.44], [11.93, 14.17, 9.82], [12.1, 12.81, 0.45], [4.12, 3.43, 10.63], [2.47, 3.21, 7.33], [5.22, 8.42, 7.02], [11.82, 8.47, 0.87], [2.96, 11.86, 3.12], [10.07, 2.23, 2.67]], "Te": [[1.85, 7.1, 9.01], [6.53, 12.03, 5.17], [6.66, 11.14, 13.47], [8.87, 6.22, 12.8], [10.33, 11.54, 7.17], [8.23, 14.71, 8.92], [7.45, 2.44, 11.78], [12.4, 5.79, 7.89], [4.3, 14.34, 10.64], [1.93, 2.9, 13.6], [10.8, 3.33, 14.03], [5.15, 7.18, 10.76], [10.04, 14.25, 12.69], [0.2, 9.82, 1.36], [2.75, 11.53, 7.12], [12.23, 3.87, 4.74], [13.79, 0.87, 12.54], [13.58, 12.83, 4.22], [13.06, 8.82, 4.62], [9.67, 13.27, 3.57], [2.07, 14.85, 5.11], [8.59, 7.49, 8.65], [2.02, 7.92, 4.72], [9.9, 6.65, 4.11], [0.1, 0.16, 8.27], [15.07, 3.94, 10.05], [11.45, 0.47, 6.41], [8.37, 9.47, 1.57], [11.68, 9.1, 10.53], [6.02, 1.4, 2.6], [6.55, 11.17, 9.41], [0.25, 6.32, 15.0], [0.14, 11.98, 10.37], [3.11, 8.62, 13.41], [0.05, 14.19, 1.29]]}}, "density": {"method": "The volume that VASP's r²SCAN+rVV10 gave after the learned potential's quench.", "known_error": "It was about 4% under the measured density in 32 chalcogenide glasses and films.", "g_per_cm3": 5.61}, "thermal_conductivity": {"method": "Calculated by the harmonic theory of Allen and Feldman, in r²SCAN+rVV10 without spin, by our plane-wave PAW DFT code. That relaxed the cell's atoms again at its volume, to 0.003 eV/Å, and found its force constants by perturbation theory, at 300 eV and Γ. They were interpolated to 4×4×4 wavevectors, with the long-ranged forces of the Born charges. A mode's diffusivity sums its couplings to the others by the heat flux, and we gave that sum's delta function a Gaussian's standard deviation of 0.28 meV, which is four spacings of the lower half of the modes. The modes have Bose–Einstein statistics, and the structure is frozen at every temperature. Anharmonicity, the long free paths of sound waves, any electrons' heat and a film's interfaces are left out.", "known_error": "It usually reads low, and it failed its check on changes. For about 35 chalcogenide glasses and films at room temperature, it gave a median of about 0.75 of the measured value, and 0.6 to 1.15 for eight in ten. Most bulk selenides read about 0.7, as did Ge₂Sb₂Te₅, the best-measured film, while one laboratory's films and two Te-rich glasses mostly read high. It followed the changes among bulk Ge–Ga–Se glasses, but among like tellurides it did worse than assuming none. Other temperatures are unchecked, and many such glasses soften or crystallise below 600 K.", "at_300_k_w_per_m_k": 0.151, "along_x_y_and_z_at_300_k_w_per_m_k": [0.151, 0.149, 0.151], "by_temperature_w_per_m_k": {"100 K": 0.14, "150 K": 0.146, "200 K": 0.149, "250 K": 0.15, "300 K": 0.151, "400 K": 0.151, "500 K": 0.152, "600 K": 0.152}}, "dielectric_response": {"method": "Perturbation theory in r²SCAN+rVV10 by our DFT code, on one shifted k-point, with the ions' part from the harmonic modes at Γ. One soft mode can dominate that part in a cell.", "known_error": "These weren't checked against measurements, and defect levels in a quenched cell's gap can inflate them. In 99 chalcogenide cells the electronic constant was a median 6% above that of a method in VASP, and the static one 9%. In this cell, the program warned that the k-points may be too few for this response.", "electronic_dielectric_constant": 18.1, "static_dielectric_constant": 45.8, "mean_born_charges_e": {"Sb": 2.57, "Se": -2.47, "Te": -2.33}}, "notes_on_the_results": {"remarks": ["3 of the 6 melts showed Bragg peaks at first, and ended amorphous only when cooled again, faster.", "1 of the 6 melts ended with crystallites or stacked layers, and is left out."]}, "run_times": ["r²SCAN+rVV10 relaxation, perturbation theory with a field and Allen–Feldman sums in our DFT code (100 atoms): 6,038 s on 16 vCPUs (Intel Xeon)."]}